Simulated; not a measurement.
{"series": "The resistance that guests add to the Σ3 (111)[1-10] symmetric tilt boundary of Cu (fcc)", "what_changes": "the guest", "about": "These values are gathered from the members' own records, and the series may have further members that aren't given here. A pair of members is compared in the methods that have both. The methods disagree on it if two put it in opposite orders, each by more than any stated margin, and it's otherwise too close to tell if one is within that margin. Signs are counted likewise. A percentage is null where the mean size is within the margin. Agreement between methods doesn't show that they're right.", "quantities": [{"quantity": "the added specific resistance at 1.51 guests per nm², in fΩ m²", "methods_and_checks": [{"for": ["Ag", "Al", "B", "C", "Cl", "F", "H", "Mg", "Mo", "N", "Ni", "O", "P", "Ru", "S", "Sc", "Si", "Ta", "Ti", "W", "Zn"], "about": "Landauer transmission from plane-wave DFT, in r²SCAN, PBEsol and LAK (the meta-GGA of Lebeda, Aschebrock and Kümmel), across one flat, ordered boundary that r²SCAN relaxed from potentials' proposals. The resistance leaves out the perfect crystals' ballistic one. We found no usable measurement of what a known amount of an impurity adds to a boundary's resistance. On elemental metals' clean boundaries this method missed its lab check, as in earlier studies, since real polycrystals resisted up to several times as much. The guests are an ordered array, relaxed from the lowest site that a dilute search found."}, {"for": ["Co", "Mn"], "about": "The resistance leaves out the perfect crystals' ballistic one. We found no usable measurement of what a known amount of an impurity adds to a boundary's resistance. On elemental metals' clean boundaries this method missed its lab check, as in earlier studies, since real polycrystals resisted up to several times as much. The guests are an ordered array, relaxed from the lowest site that a dilute search found."}], "members": [{"member": "Ag", "note": "The clean boundary has 0.0251 fΩ m² in r²SCAN. In r²SCAN the guest hardly binds to this boundary, if at all, so it wouldn't gather there. Its site lies 0.0 Å from the plane. In r²SCAN and PBEsol and LAK this cell or the clean one lacks the second, refined self-consistent run, so their difference is less sure.", "r²SCAN": 0.0158, "PBEsol": 0.016, "LAK": 0.0165}, {"member": "Al", "note": "The clean boundary has 0.0251 fΩ m² in r²SCAN. In r²SCAN the guest hardly binds to this boundary, if at all, so it wouldn't gather there. Its site lies 0.0 Å from the plane. In r²SCAN and PBEsol and LAK this cell or the clean one lacks the second, refined self-consistent run, so their difference is less sure.", "r²SCAN": 0.011, "PBEsol": 0.0081, "LAK": 0.0129}, {"member": "B", "note": "The clean boundary has 0.0251 fΩ m² in r²SCAN. In r²SCAN the guest hardly binds to this boundary, if at all, so it wouldn't gather there. Its site lies 1.0 Å from the plane. In r²SCAN and PBEsol and LAK this cell or the clean one lacks the second, refined self-consistent run, so their difference is less sure.", "r²SCAN": 0.098, "PBEsol": 0.0938, "LAK": 0.107}, {"member": "C", "note": "The clean boundary has 0.0266 fΩ m² in r²SCAN. In r²SCAN the guest hardly binds to this boundary, if at all, so it wouldn't gather there. Its site lies 1.0 Å from the plane. In r²SCAN and LAK this cell or the clean one lacks the second, refined self-consistent run, so their difference is less sure.", "r²SCAN": 0.196, "PBEsol": 0.19, "LAK": 0.205}, {"member": "Cl", "note": "The clean boundary has 0.0251 fΩ m² in r²SCAN. In r²SCAN the guest hardly binds to this boundary, if at all, so it wouldn't gather there. Its site lies 2.0 Å from the plane. In r²SCAN and PBEsol and LAK this cell or the clean one lacks the second, refined self-consistent run, so their difference is less sure.", "r²SCAN": 0.232, "PBEsol": 0.228, "LAK": 0.236}, {"member": "Co", "r²SCAN": 0.0295, "PBEsol": 0.132, "LDA": 0.123}, {"member": "F", "note": "The clean boundary has 0.0251 fΩ m² in r²SCAN. In r²SCAN the guest hardly binds to this boundary, if at all, so it wouldn't gather there. Its site lies 1.8 Å from the plane. In r²SCAN and PBEsol and LAK this cell or the clean one lacks the second, refined self-consistent run, so their difference is less sure.", "r²SCAN": 0.158, "PBEsol": 0.153, "LAK": 0.161}, {"member": "H", "note": "The clean boundary has 0.0251 fΩ m² in r²SCAN. In r²SCAN the guest hardly binds to this boundary, if at all, so it wouldn't gather there. Its site lies 1.0 Å from the plane. In r²SCAN and PBEsol and LAK this cell or the clean one lacks the second, refined self-consistent run, so their difference is less sure.", "r²SCAN": 0.0279, "PBEsol": 0.0245, "LAK": 0.0304}, {"member": "Mg", "note": "The clean boundary has 0.0251 fΩ m² in r²SCAN. In r²SCAN the guest hardly binds to this boundary, if at all, so it wouldn't gather there. Its site lies 0.0 Å from the plane. In r²SCAN and PBEsol and LAK this cell or the clean one lacks the second, refined self-consistent run, so their difference is less sure.", "r²SCAN": 0.006, "PBEsol": 0.0057, "LAK": 0.0045}, {"member": "Mn", "r²SCAN": 0.0462, "PBEsol": 0.0775, "LDA": 0.0896}, {"member": "Mo", "note": "The clean boundary has 0.0251 fΩ m² in r²SCAN. In r²SCAN the guest hardly binds to this boundary, if at all, so it wouldn't gather there. Its site lies 2.1 Å from the plane. In r²SCAN and PBEsol and LAK this cell or the clean one lacks the second, refined self-consistent run, so their difference is less sure.", "r²SCAN": 0.486, "PBEsol": 0.49, "LAK": 0.482}, {"member": "N", "note": "The clean boundary has 0.0251 fΩ m² in r²SCAN. In r²SCAN and PBEsol and LAK this cell or the clean one lacks the second, refined self-consistent run, so their difference is less sure.", "r²SCAN": 0.237, "PBEsol": 0.234, "LAK": 0.241}, {"member": "Ni", "note": "The clean boundary has 0.0251 fΩ m² in r²SCAN. In r²SCAN the guest hardly binds to this boundary, if at all, so it wouldn't gather there. Its site lies 2.1 Å from the plane. In r²SCAN and PBEsol and LAK this cell or the clean one lacks the second, refined self-consistent run, so their difference is less sure.", "r²SCAN": 0.0388, "PBEsol": 0.0386, "LAK": 0.0393}, {"member": "O", "note": "The clean boundary has 0.0266 fΩ m² in r²SCAN. In r²SCAN and PBEsol and LAK this cell or the clean one lacks the second, refined self-consistent run, so their difference is less sure.", "r²SCAN": 0.175, "PBEsol": 0.172, "LAK": 0.177}, {"member": "P", "note": "The clean boundary has 0.0251 fΩ m² in r²SCAN. In r²SCAN the guest hardly binds to this boundary, if at all, so it wouldn't gather there. Its site lies 0.0 Å from the plane. In r²SCAN and PBEsol and LAK this cell or the clean one lacks the second, refined self-consistent run, so their difference is less sure.", "r²SCAN": 0.132, "PBEsol": 0.124, "LAK": 0.139}, {"member": "Ru", "note": "The clean boundary has 0.0251 fΩ m² in r²SCAN. In r²SCAN the guest hardly binds to this boundary, if at all, so it wouldn't gather there. Its site lies 2.1 Å from the plane. In r²SCAN and PBEsol and LAK this cell or the clean one lacks the second, refined self-consistent run, so their difference is less sure.", "r²SCAN": 0.196, "PBEsol": 0.196, "LAK": 0.194}, {"member": "S", "note": "The clean boundary has 0.0251 fΩ m² in r²SCAN. In r²SCAN the guest hardly binds to this boundary, if at all, so it wouldn't gather there. Its site lies 2.0 Å from the plane. In r²SCAN and PBEsol and LAK this cell or the clean one lacks the second, refined self-consistent run, so their difference is less sure.", "r²SCAN": 0.222, "PBEsol": 0.215, "LAK": 0.226}, {"member": "Sc", "note": "The clean boundary has 0.0251 fΩ m² in r²SCAN. In r²SCAN the guest hardly binds to this boundary, if at all, so it wouldn't gather there. Its site lies 2.0 Å from the plane. In r²SCAN and PBEsol and LAK this cell or the clean one lacks the second, refined self-consistent run, so their difference is less sure.", "r²SCAN": 0.124, "PBEsol": 0.124, "LAK": 0.124}, {"member": "Si", "note": "The clean boundary has 0.0251 fΩ m² in r²SCAN. In r²SCAN the guest hardly binds to this boundary, if at all, so it wouldn't gather there. Its site lies 0.0 Å from the plane. In r²SCAN and PBEsol and LAK this cell or the clean one lacks the second, refined self-consistent run, so their difference is less sure.", "r²SCAN": 0.0562, "PBEsol": 0.0497, "LAK": 0.0618}, {"member": "Ta", "note": "The clean boundary has 0.0251 fΩ m² in r²SCAN. In r²SCAN the guest hardly binds to this boundary, if at all, so it wouldn't gather there. Its site lies 2.0 Å from the plane. In r²SCAN and PBEsol and LAK this cell or the clean one lacks the second, refined self-consistent run, so their difference is less sure.", "r²SCAN": 0.375, "PBEsol": 0.375, "LAK": 0.368}, {"member": "Ti", "note": "The clean boundary has 0.0251 fΩ m² in r²SCAN. In r²SCAN the guest hardly binds to this boundary, if at all, so it wouldn't gather there. Its site lies 2.0 Å from the plane. In r²SCAN and PBEsol and LAK this cell or the clean one lacks the second, refined self-consistent run, so their difference is less sure.", "r²SCAN": 0.251, "PBEsol": 0.254, "LAK": 0.248}, {"member": "W", "note": "The clean boundary has 0.0251 fΩ m² in r²SCAN. In r²SCAN the guest hardly binds to this boundary, if at all, so it wouldn't gather there. Its site lies 2.1 Å from the plane. In r²SCAN and PBEsol and LAK this cell or the clean one lacks the second, refined self-consistent run, so their difference is less sure.", "r²SCAN": 0.488, "PBEsol": 0.49, "LAK": 0.487}, {"member": "Zn", "note": "The clean boundary has 0.0251 fΩ m² in r²SCAN. In r²SCAN the guest hardly binds to this boundary, if at all, so it wouldn't gather there. Its site lies 0.0 Å from the plane. In r²SCAN and PBEsol and LAK this cell or the clean one lacks the second, refined self-consistent run, so their difference is less sure.", "r²SCAN": -0.0057, "PBEsol": -0.006, "LAK": -0.0059}], "agreement": {"margin": 0.0008, "PBEsol against r²SCAN": {"on_each_member's_sign": {"agree": 23, "disagree": 0}, "on_each_pair's_order": {"agree": 243, "disagree": 7, "too_close_to_tell": 3}, "mean_difference": 0.00388, "mean_absolute_difference_as_percent_of_the_mean_size": 5.5, "mean_absolute_difference_in_changes_between_members_as_percent_of_their_mean_size": 9.4}, "LAK against r²SCAN": {"on_each_member's_sign": {"agree": 21, "disagree": 0}, "on_each_pair's_order": {"agree": 209, "disagree": 0, "too_close_to_tell": 1}, "mean_difference": 0.00164, "mean_absolute_difference_as_percent_of_the_mean_size": 2.0, "mean_absolute_difference_in_changes_between_members_as_percent_of_their_mean_size": 2.9}, "LDA against r²SCAN": {"on_each_member's_sign": {"agree": 2, "disagree": 0}, "on_each_pair's_order": {"agree": 0, "disagree": 1}, "mean_difference": 0.0684, "mean_absolute_difference_as_percent_of_the_mean_size": 180.8, "mean_absolute_difference_in_changes_between_members_as_percent_of_their_mean_size": 300.0}}}, {"quantity": "the added specific resistance at 3.01 guests per nm², in fΩ m²", "methods_and_checks": [{"for": ["Ag", "Al", "B", "C", "Cl", "F", "H", "Mg", "Mo", "N", "Ni", "O", "P", "Ru", "S", "Sc", "Si", "Ta", "Ti", "W", "Zn"], "about": "Landauer transmission from plane-wave DFT, in r²SCAN, PBEsol and LAK (the meta-GGA of Lebeda, Aschebrock and Kümmel), across one flat, ordered boundary that r²SCAN relaxed from potentials' proposals. The resistance leaves out the perfect crystals' ballistic one. We found no usable measurement of what a known amount of an impurity adds to a boundary's resistance. On elemental metals' clean boundaries this method missed its lab check, as in earlier studies, since real polycrystals resisted up to several times as much. The guests are an ordered array, relaxed from the lowest site that a dilute search found."}, {"for": ["Co", "Mn"], "about": "The resistance leaves out the perfect crystals' ballistic one. We found no usable measurement of what a known amount of an impurity adds to a boundary's resistance. On elemental metals' clean boundaries this method missed its lab check, as in earlier studies, since real polycrystals resisted up to several times as much. The guests are an ordered array, relaxed from the lowest site that a dilute search found."}], "members": [{"member": "Ag", "note": "The clean boundary has 0.0251 fΩ m² in r²SCAN. In r²SCAN the guest hardly binds to this boundary, if at all, so it wouldn't gather there. Its site lies 0.0 Å from the plane. In r²SCAN and PBEsol and LAK this cell or the clean one lacks the second, refined self-consistent run, so their difference is less sure.", "r²SCAN": 0.0294, "PBEsol": 0.0292, "LAK": 0.0313}, {"member": "Al", "note": "The clean boundary has 0.0251 fΩ m² in r²SCAN. In r²SCAN the guest hardly binds to this boundary, if at all, so it wouldn't gather there. Its site lies 0.0 Å from the plane. In r²SCAN and PBEsol and LAK this cell or the clean one lacks the second, refined self-consistent run, so their difference is less sure.", "r²SCAN": 0.0376, "PBEsol": 0.0327, "LAK": 0.0431}, {"member": "B", "note": "The clean boundary has 0.0251 fΩ m² in r²SCAN. In r²SCAN the guest hardly binds to this boundary, if at all, so it wouldn't gather there. Its site lies 1.0 Å from the plane. In r²SCAN and PBEsol and LAK this cell or the clean one lacks the second, refined self-consistent run, so their difference is less sure.", "r²SCAN": 0.191, "PBEsol": 0.182, "LAK": 0.207}, {"member": "C", "note": "The clean boundary has 0.0266 fΩ m² in r²SCAN. In r²SCAN the guest hardly binds to this boundary, if at all, so it wouldn't gather there. Its site lies 1.0 Å from the plane.", "r²SCAN": 0.361, "PBEsol": 0.35, "LAK": 0.381}, {"member": "Cl", "note": "The clean boundary has 0.0251 fΩ m² in r²SCAN. In r²SCAN the guest hardly binds to this boundary, if at all, so it wouldn't gather there. Its site lies 2.0 Å from the plane. In r²SCAN and PBEsol and LAK this cell or the clean one lacks the second, refined self-consistent run, so their difference is less sure.", "r²SCAN": 0.477, "PBEsol": 0.456, "LAK": 0.492}, {"member": "Co", "r²SCAN": 0.0614, "PBEsol": 0.247, "LDA": 0.236}, {"member": "F", "note": "The clean boundary has 0.0251 fΩ m² in r²SCAN. In r²SCAN the guest hardly binds to this boundary, if at all, so it wouldn't gather there. Its site lies 1.8 Å from the plane. In r²SCAN and PBEsol and LAK this cell or the clean one lacks the second, refined self-consistent run, so their difference is less sure.", "r²SCAN": 0.325, "PBEsol": 0.315, "LAK": 0.332}, {"member": "H", "note": "The clean boundary has 0.0251 fΩ m² in r²SCAN. In r²SCAN the guest hardly binds to this boundary, if at all, so it wouldn't gather there. Its site lies 1.0 Å from the plane. In r²SCAN and PBEsol and LAK this cell or the clean one lacks the second, refined self-consistent run, so their difference is less sure.", "r²SCAN": 0.0592, "PBEsol": 0.0522, "LAK": 0.0639}, {"member": "Mg", "note": "The clean boundary has 0.0251 fΩ m² in r²SCAN. In r²SCAN the guest hardly binds to this boundary, if at all, so it wouldn't gather there. Its site lies 0.0 Å from the plane. In r²SCAN and PBEsol and LAK this cell or the clean one lacks the second, refined self-consistent run, so their difference is less sure.", "r²SCAN": 0.017, "PBEsol": 0.0159, "LAK": 0.0159}, {"member": "Mn", "r²SCAN": 0.0927, "PBEsol": 0.154, "LDA": 0.174}, {"member": "Mo", "note": "The clean boundary has 0.0251 fΩ m² in r²SCAN. In r²SCAN the guest hardly binds to this boundary, if at all, so it wouldn't gather there. Its site lies 2.1 Å from the plane. In r²SCAN and PBEsol and LAK this cell or the clean one lacks the second, refined self-consistent run, so their difference is less sure.", "r²SCAN": 0.889, "PBEsol": 0.896, "LAK": 0.881}, {"member": "N", "note": "The clean boundary has 0.0251 fΩ m² in r²SCAN. In r²SCAN and PBEsol and LAK this cell or the clean one lacks the second, refined self-consistent run, so their difference is less sure.", "r²SCAN": 0.506, "PBEsol": 0.495, "LAK": 0.518}, {"member": "Ni", "note": "The clean boundary has 0.0251 fΩ m² in r²SCAN. In r²SCAN the guest hardly binds to this boundary, if at all, so it wouldn't gather there. Its site lies 2.1 Å from the plane. In r²SCAN and PBEsol and LAK this cell or the clean one lacks the second, refined self-consistent run, so their difference is less sure.", "r²SCAN": 0.0687, "PBEsol": 0.068, "LAK": 0.0701}, {"member": "O", "note": "The clean boundary has 0.0266 fΩ m² in r²SCAN.", "r²SCAN": 0.401, "PBEsol": 0.394, "LAK": 0.406}, {"member": "P", "note": "The clean boundary has 0.0251 fΩ m² in r²SCAN. In r²SCAN the guest hardly binds to this boundary, if at all, so it wouldn't gather there. Its site lies 0.0 Å from the plane. In r²SCAN and PBEsol and LAK this cell or the clean one lacks the second, refined self-consistent run, so their difference is less sure.", "r²SCAN": 0.213, "PBEsol": 0.198, "LAK": 0.23}, {"member": "Ru", "note": "The clean boundary has 0.0251 fΩ m² in r²SCAN. In r²SCAN the guest hardly binds to this boundary, if at all, so it wouldn't gather there. Its site lies 2.1 Å from the plane. In r²SCAN and PBEsol and LAK this cell or the clean one lacks the second, refined self-consistent run, so their difference is less sure.", "r²SCAN": 0.43, "PBEsol": 0.431, "LAK": 0.425}, {"member": "S", "note": "The clean boundary has 0.0251 fΩ m² in r²SCAN. In r²SCAN the guest hardly binds to this boundary, if at all, so it wouldn't gather there. Its site lies 2.0 Å from the plane. In r²SCAN and PBEsol and LAK this cell or the clean one lacks the second, refined self-consistent run, so their difference is less sure.", "r²SCAN": 0.362, "PBEsol": 0.339, "LAK": 0.384}, {"member": "Sc", "note": "The clean boundary has 0.0251 fΩ m² in r²SCAN. In r²SCAN the guest hardly binds to this boundary, if at all, so it wouldn't gather there. Its site lies 2.0 Å from the plane. In r²SCAN and PBEsol and LAK this cell or the clean one lacks the second, refined self-consistent run, so their difference is less sure.", "r²SCAN": 0.254, "PBEsol": 0.254, "LAK": 0.259}, {"member": "Si", "note": "The clean boundary has 0.0251 fΩ m² in r²SCAN. In r²SCAN the guest hardly binds to this boundary, if at all, so it wouldn't gather there. Its site lies 0.0 Å from the plane. In r²SCAN and PBEsol and LAK this cell or the clean one lacks the second, refined self-consistent run, so their difference is less sure.", "r²SCAN": 0.107, "PBEsol": 0.0978, "LAK": 0.117}, {"member": "Ta", "note": "The clean boundary has 0.0251 fΩ m² in r²SCAN. In r²SCAN the guest hardly binds to this boundary, if at all, so it wouldn't gather there. Its site lies 2.0 Å from the plane. In r²SCAN and PBEsol and LAK this cell or the clean one lacks the second, refined self-consistent run, so their difference is less sure.", "r²SCAN": 0.75, "PBEsol": 0.742, "LAK": 0.761}, {"member": "Ti", "note": "The clean boundary has 0.0251 fΩ m² in r²SCAN. In r²SCAN the guest hardly binds to this boundary, if at all, so it wouldn't gather there. Its site lies 2.0 Å from the plane. In r²SCAN and PBEsol and LAK this cell or the clean one lacks the second, refined self-consistent run, so their difference is less sure.", "r²SCAN": 0.496, "PBEsol": 0.502, "LAK": 0.496}, {"member": "W", "note": "The clean boundary has 0.0251 fΩ m² in r²SCAN. In r²SCAN the guest hardly binds to this boundary, if at all, so it wouldn't gather there. Its site lies 2.1 Å from the plane. In r²SCAN and PBEsol and LAK this cell or the clean one lacks the second, refined self-consistent run, so their difference is less sure.", "r²SCAN": 0.951, "PBEsol": 0.953, "LAK": 0.969}, {"member": "Zn", "note": "The clean boundary has 0.0251 fΩ m² in r²SCAN. In r²SCAN the guest hardly binds to this boundary, if at all, so it wouldn't gather there. Its site lies 0.0 Å from the plane. In r²SCAN and PBEsol and LAK this cell or the clean one lacks the second, refined self-consistent run, so their difference is less sure.", "r²SCAN": 0.0031, "PBEsol": 0.0019, "LAK": 0.0032}], "agreement": {"margin": 0.0008, "PBEsol against r²SCAN": {"on_each_member's_sign": {"agree": 23, "disagree": 0}, "on_each_pair's_order": {"agree": 245, "disagree": 8}, "mean_difference": 0.00537, "mean_absolute_difference_as_percent_of_the_mean_size": 5.7, "mean_absolute_difference_in_changes_between_members_as_percent_of_their_mean_size": 9.5}, "LAK against r²SCAN": {"on_each_member's_sign": {"agree": 21, "disagree": 0}, "on_each_pair's_order": {"agree": 210, "disagree": 0}, "mean_difference": 0.0075, "mean_absolute_difference_as_percent_of_the_mean_size": 2.7, "mean_absolute_difference_in_changes_between_members_as_percent_of_their_mean_size": 3.1}, "LDA against r²SCAN": {"on_each_member's_sign": {"agree": 2, "disagree": 0}, "on_each_pair's_order": {"agree": 0, "disagree": 1}, "mean_difference": 0.128, "mean_absolute_difference_as_percent_of_the_mean_size": 166.1, "mean_absolute_difference_in_changes_between_members_as_percent_of_their_mean_size": 298.1}}}, {"quantity": "the added specific resistance at 6.02 guests per nm², in fΩ m²", "methods_and_checks": [{"for": ["Ag", "Al", "B", "C", "Cl", "F", "H", "Mg", "Mo", "N", "Ni", "O", "P", "Ru", "S", "Sc", "Si", "Ta", "Ti", "W", "Zn"], "about": "Landauer transmission from plane-wave DFT, in r²SCAN, PBEsol and LAK (the meta-GGA of Lebeda, Aschebrock and Kümmel), across one flat, ordered boundary that r²SCAN relaxed from potentials' proposals. The resistance leaves out the perfect crystals' ballistic one. We found no usable measurement of what a known amount of an impurity adds to a boundary's resistance. On elemental metals' clean boundaries this method missed its lab check, as in earlier studies, since real polycrystals resisted up to several times as much. The guests are an ordered array, relaxed from the lowest site that a dilute search found."}, {"for": ["Co", "Mn"], "about": "The resistance leaves out the perfect crystals' ballistic one. We found no usable measurement of what a known amount of an impurity adds to a boundary's resistance. On elemental metals' clean boundaries this method missed its lab check, as in earlier studies, since real polycrystals resisted up to several times as much. The guests are an ordered array, relaxed from the lowest site that a dilute search found."}], "members": [{"member": "Ag", "note": "The clean boundary has 0.0251 fΩ m² in r²SCAN. In r²SCAN the guest hardly binds to this boundary, if at all, so it wouldn't gather there. Its site lies 0.0 Å from the plane. In r²SCAN and PBEsol and LAK this cell or the clean one lacks the second, refined self-consistent run, so their difference is less sure.", "r²SCAN": 0.0589, "PBEsol": 0.058, "LAK": 0.0626}, {"member": "Al", "note": "The clean boundary has 0.0251 fΩ m² in r²SCAN. In r²SCAN the guest hardly binds to this boundary, if at all, so it wouldn't gather there. Its site lies 0.0 Å from the plane. In r²SCAN and PBEsol and LAK this cell or the clean one lacks the second, refined self-consistent run, so their difference is less sure.", "r²SCAN": 0.0672, "PBEsol": 0.0626, "LAK": 0.0732}, {"member": "B", "note": "The clean boundary has 0.0251 fΩ m² in r²SCAN. In r²SCAN the guest hardly binds to this boundary, if at all, so it wouldn't gather there. Its site lies 1.0 Å from the plane. In r²SCAN and PBEsol and LAK this cell or the clean one lacks the second, refined self-consistent run, so their difference is less sure.", "r²SCAN": 0.279, "PBEsol": 0.266, "LAK": 0.301}, {"member": "C", "note": "The clean boundary has 0.0266 fΩ m² in r²SCAN. In r²SCAN the guest hardly binds to this boundary, if at all, so it wouldn't gather there. Its site lies 1.0 Å from the plane.", "r²SCAN": 0.49, "PBEsol": 0.471, "LAK": 0.523}, {"member": "Cl", "note": "The clean boundary has 0.0251 fΩ m² in r²SCAN. In r²SCAN the guest hardly binds to this boundary, if at all, so it wouldn't gather there. Its site lies 2.0 Å from the plane. From its start at the searched site the grains slid by 3.5 Å, and neighbours' distances changed by up to 3.7 Å. So the boundary has changed its form, and the added resistance includes that. The guests push the grains 2.2 Å further apart, so they may have parted them, and no method here has dispersion. In r²SCAN and PBEsol and LAK this cell or the clean one lacks the second, refined self-consistent run, so their difference is less sure.", "r²SCAN": 6.21, "PBEsol": 4.95, "LAK": 7.37}, {"member": "Co", "r²SCAN": 0.0695, "PBEsol": 0.295, "LDA": 0.332}, {"member": "F", "note": "The clean boundary has 0.0251 fΩ m² in r²SCAN. In r²SCAN the guest hardly binds to this boundary, if at all, so it wouldn't gather there. Its site lies 1.8 Å from the plane. In r²SCAN and PBEsol and LAK this cell or the clean one lacks the second, refined self-consistent run, so their difference is less sure.", "r²SCAN": 1.18, "PBEsol": 1.14, "LAK": 1.22}, {"member": "H", "note": "The clean boundary has 0.0251 fΩ m² in r²SCAN. In r²SCAN the guest hardly binds to this boundary, if at all, so it wouldn't gather there. Its site lies 1.0 Å from the plane. In r²SCAN and PBEsol and LAK this cell or the clean one lacks the second, refined self-consistent run, so their difference is less sure.", "r²SCAN": 0.0927, "PBEsol": 0.0847, "LAK": 0.0963}, {"member": "Mg", "note": "The clean boundary has 0.0251 fΩ m² in r²SCAN. In r²SCAN the guest hardly binds to this boundary, if at all, so it wouldn't gather there. Its site lies 0.0 Å from the plane. In r²SCAN and PBEsol and LAK this cell or the clean one lacks the second, refined self-consistent run, so their difference is less sure.", "r²SCAN": 0.0489, "PBEsol": 0.0455, "LAK": 0.0506}, {"member": "Mn", "r²SCAN": 0.17, "PBEsol": 0.268, "LDA": 0.3}, {"member": "Mo", "note": "The clean boundary has 0.0251 fΩ m² in r²SCAN. In r²SCAN the guest hardly binds to this boundary, if at all, so it wouldn't gather there. Its site lies 2.1 Å from the plane. In r²SCAN and PBEsol and LAK this cell or the clean one lacks the second, refined self-consistent run, so their difference is less sure.", "r²SCAN": 1.32, "PBEsol": 1.35, "LAK": 1.28}, {"member": "N", "note": "The clean boundary has 0.0251 fΩ m² in r²SCAN. In r²SCAN and PBEsol and LAK this cell or the clean one lacks the second, refined self-consistent run, so their difference is less sure.", "r²SCAN": 0.937, "PBEsol": 0.893, "LAK": 0.987}, {"member": "Ni", "note": "The clean boundary has 0.0251 fΩ m² in r²SCAN. In r²SCAN the guest hardly binds to this boundary, if at all, so it wouldn't gather there. Its site lies 2.1 Å from the plane. In r²SCAN and PBEsol and LAK this cell or the clean one lacks the second, refined self-consistent run, so their difference is less sure.", "r²SCAN": 0.139, "PBEsol": 0.137, "LAK": 0.142}, {"member": "O", "note": "The clean boundary has 0.0266 fΩ m² in r²SCAN.", "r²SCAN": 1.44, "PBEsol": 1.32, "LAK": 1.47}, {"member": "P", "note": "The clean boundary has 0.0251 fΩ m² in r²SCAN. In r²SCAN the guest hardly binds to this boundary, if at all, so it wouldn't gather there. Its site lies 0.0 Å from the plane. In r²SCAN and PBEsol and LAK this cell or the clean one lacks the second, refined self-consistent run, so their difference is less sure.", "r²SCAN": 0.293, "PBEsol": 0.271, "LAK": 0.32}, {"member": "Ru", "note": "The clean boundary has 0.0251 fΩ m² in r²SCAN. In r²SCAN the guest hardly binds to this boundary, if at all, so it wouldn't gather there. Its site lies 2.1 Å from the plane. In r²SCAN and PBEsol and LAK this cell or the clean one lacks the second, refined self-consistent run, so their difference is less sure.", "r²SCAN": 0.695, "PBEsol": 0.695, "LAK": 0.679}, {"member": "S", "note": "The clean boundary has 0.0251 fΩ m² in r²SCAN. In r²SCAN the guest hardly binds to this boundary, if at all, so it wouldn't gather there. Its site lies 2.0 Å from the plane. In r²SCAN and PBEsol and LAK this cell or the clean one lacks the second, refined self-consistent run, so their difference is less sure.", "r²SCAN": 0.548, "PBEsol": 0.475, "LAK": 0.611}, {"member": "Sc", "note": "The clean boundary has 0.0251 fΩ m² in r²SCAN. In r²SCAN the guest hardly binds to this boundary, if at all, so it wouldn't gather there. Its site lies 2.0 Å from the plane. In r²SCAN and PBEsol and LAK this cell or the clean one lacks the second, refined self-consistent run, so their difference is less sure.", "r²SCAN": 0.407, "PBEsol": 0.397, "LAK": 0.428}, {"member": "Si", "note": "The clean boundary has 0.0251 fΩ m² in r²SCAN. In r²SCAN the guest hardly binds to this boundary, if at all, so it wouldn't gather there. Its site lies 0.0 Å from the plane. In r²SCAN and PBEsol and LAK this cell or the clean one lacks the second, refined self-consistent run, so their difference is less sure.", "r²SCAN": 0.189, "PBEsol": 0.176, "LAK": 0.203}, {"member": "Ta", "note": "The clean boundary has 0.0251 fΩ m² in r²SCAN. In r²SCAN the guest hardly binds to this boundary, if at all, so it wouldn't gather there. Its site lies 2.0 Å from the plane. In r²SCAN and PBEsol and LAK this cell or the clean one lacks the second, refined self-consistent run, so their difference is less sure.", "r²SCAN": 1.09, "PBEsol": 1.08, "LAK": 1.12}, {"member": "Ti", "note": "The clean boundary has 0.0251 fΩ m² in r²SCAN. In r²SCAN the guest hardly binds to this boundary, if at all, so it wouldn't gather there. Its site lies 2.0 Å from the plane. In r²SCAN and PBEsol and LAK this cell or the clean one lacks the second, refined self-consistent run, so their difference is less sure.", "r²SCAN": 0.801, "PBEsol": 0.792, "LAK": 0.833}, {"member": "W", "note": "The clean boundary has 0.0251 fΩ m² in r²SCAN. In r²SCAN the guest hardly binds to this boundary, if at all, so it wouldn't gather there. Its site lies 2.1 Å from the plane. In r²SCAN and PBEsol and LAK this cell or the clean one lacks the second, refined self-consistent run, so their difference is less sure.", "r²SCAN": 1.34, "PBEsol": 1.38, "LAK": 1.31}, {"member": "Zn", "note": "The clean boundary has 0.0251 fΩ m² in r²SCAN. In r²SCAN the guest hardly binds to this boundary, if at all, so it wouldn't gather there. Its site lies 0.0 Å from the plane. In r²SCAN and PBEsol and LAK this cell or the clean one lacks the second, refined self-consistent run, so their difference is less sure.", "r²SCAN": 0.021, "PBEsol": 0.0191, "LAK": 0.0219}], "agreement": {"margin": 0.0008, "PBEsol against r²SCAN": {"on_each_member's_sign": {"agree": 23, "disagree": 0}, "on_each_pair's_order": {"agree": 243, "disagree": 10}, "mean_difference": -0.0548, "mean_absolute_difference_as_percent_of_the_mean_size": 11.4, "mean_absolute_difference_in_changes_between_members_as_percent_of_their_mean_size": 16.4}, "LAK against r²SCAN": {"on_each_member's_sign": {"agree": 21, "disagree": 0}, "on_each_pair's_order": {"agree": 210, "disagree": 0}, "mean_difference": 0.0693, "mean_absolute_difference_as_percent_of_the_mean_size": 9.2, "mean_absolute_difference_in_changes_between_members_as_percent_of_their_mean_size": 12.9}, "LDA against r²SCAN": {"on_each_member's_sign": {"agree": 2, "disagree": 0}, "on_each_pair's_order": {"agree": 0, "disagree": 1}, "mean_difference": 0.196, "mean_absolute_difference_as_percent_of_the_mean_size": 163.9, "mean_absolute_difference_in_changes_between_members_as_percent_of_their_mean_size": 131.8}}}]}